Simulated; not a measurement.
{"formula": "Rh", "space_group": "Fm-3m", "property": "sound speeds, the Debye temperature, and rough estimates of the thermal conductivity", "method": {"name": "Christoffel's equation for sound, starting from the crystal as relaxed in PBEsol", "program": "dft", "run_in": "PBEsol", "by_quantity": ["Debye temperature, longitudinal speed of sound, transverse speed of sound: PBEsol, from the elastic constants"], "in_general": "The elastic constants, from strained cells in the ground state's own method, give the speeds and the Debye temperature. Cahill's model gives the conductivity of a glass, and Slack's formula a rough one for the crystal, with no scattering calculated and the anharmonicity guessed from Poisson's ratio. In our test on 51 measured crystals, with r²SCAN's elastic constants, Slack's was typically off by a factor of 2.6, either way. The ground state's own program gives the stresses. Our own scripts fit the elastic constants to them, and apply the published formulas."}, "values": {"longitudinal_sound_speed_of_a_polycrystal_in_km/s": 6.46, "shear_sound_speed_of_a_polycrystal_in_km/s": 3.7, "Debye_mean_of_the_sound_speeds_in_km/s": 4.09, "highest_sound_speed_in_any_direction_in_km/s": 6.76, "lowest_sound_speed_in_any_direction_in_km/s": 3.2, "acoustic_impedance_of_a_polycrystal_in_MRayl": 81.8, "Debye_temperature_from_the_elastic_constants_in_K": 512, "least_lattice_thermal_conductivity_at_300_K_by_Cahill's_model_in_W/(m_K)": 1.14, "lattice_thermal_conductivity_at_300_K_by_Slack's_formula_in_W/(m_K)": null}, "structure": {"cell": {"a": 3.78}, "sites": [["Rh", "4a", 0, 0, 0]], "relaxed_in": "PBEsol", "starting_structure": "a measured one from the Crystallography Open Database"}, "notes_on_the_results": {"notes": ["Sound, from the elastic constants by the DFT code's PBEsol: in a polycrystal 6.46 km/s lengthwise and 3.70 in shear, from a bulk modulus of 297 GPa, a shear modulus of 174 GPa and a density of 12.66 g/cm³. Its acoustic impedance is 81.8 MRayl.", "The three waves' speeds in km/s are 6.10, 4.08 and 4.08 along a. Over all directions they range from 3.20 to 6.76.", "Debye temperature: 512 K, from a mean speed of 4.09 km/s, which is over the single crystal's directions and weights the slowest waves most.", "Cahill's model gives 1.14 W/(m K) at 300 K for the conductivity that its lattice would have as a glass, which is roughly the least that it could have.", "In PBEsol it is a metal, whose electrons carry and scatter heat, so Slack's estimate is left out."]}, "run_times": {"this_calculation": ["PBEsol relaxation in a fixed cell for the elastic constants, 2 runs (1 atom, 30×30×30 k-mesh, 1 step): 7 to 9 s each on 4 vCPUs (AMD EPYC)."]}}